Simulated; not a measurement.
{"formula": "Na3Mo(PO4)2", "space_group": "P-3m1", "property": "band gap", "method": {"name": "HSE06, without phonons or spin–orbit coupling", "program": "our DFT code", "known_error": "In our one test on a magnet of a 4d or 5d metal HSE06's gap was about 2 eV wider than the measured one, and in 44 magnetic insulators of 3d metals it missed by 0.7 eV on average."}, "notes": ["Whether the gap is direct is judged in the zone of the magnetic cell, which is twice as large as the crystal's primitive cell and folds its bands.", "Excitations within a partly filled d shell can absorb light far below this gap.", "An atomic sphere holds only a third to three quarters of a 4d or 5d ion's spin.", "The remaining notes are on the crystal's structure and ground state.", "In r²SCAN+U, our DFT code puts Mo₂O₃, of which our lists have no measured sample, 0.2 eV per Mo below a mixture of Mo and MoO₂, with the metal at its fitted energy. VASP, whose U acts on other orbitals, puts it 0.1 eV above. So the energy of a reaction in which trivalent Mo changes its valence is unsure by a few tenths of an eV per Mo, which can bear on the energy above the hull.", "The gap in r²SCAN+U may be too narrow, but a U on Mo or W can also open a gap in a crystal that is really a metal.", "r²SCAN+U can choose the wrong magnetic order, or give one to a crystal that really has none."], "caution": "Some of these results are doubtful; see the notes after them.", "values": {"band_gap_eV": 3.56, "gap_type": "indirect", "least_direct_gap_eV": 3.8, "sizes_of_the_largest_moments_within_atomic_spheres_μB": {"Mo": 1.72}}, "structure": {"cell": {"a": 5.357, "c": 6.764}, "sites": [["Na", "1a", 0, 0, 0], ["Na", "2d", "1/3", "2/3", 0.3138], ["Mo", "1b", 0, 0, 0.5], ["P", "2d", "1/3", "2/3", 0.7766], ["O", "2d", "1/3", "2/3", 0.9966], ["O", "6i", 0.1779, 0.8221, 0.6917]], "relaxed_in": "r²SCAN+U (U = 2.7 eV on Mo)", "starting_structure": "a calculated one from the Alexandria database"}, "ground_state": {"method": "r²SCAN+U", "program": "our DFT code", "energy_above_hull_meV_per_atom": 24, "band_gap_eV": 3.91, "magnetic_order": "antiferromagnetic"}, "notes_on_the_results": {"notes": ["HSE06 can hold up moments and open a false gap in a compound of a 4d or 5d metal that is really a metal, as many ruthenates and molybdates are.", "The remaining notes are on the crystal's structure and ground state.", "A non-collinear magnetic order, of which none was calculated, is likely to be lower."]}, "run_times": {"this_property": ["Our DFT code, HSE06 single point with band energies (28 atoms, 18 k-points, bands at 9 k-points, spin-polarised): 38 s on 16 vCPUs (AMD EPYC).", "Our DFT code, PBEsol+U single point (28 atoms, 8 k-points, spin-polarised): 8 s on 4 vCPUs (Intel Xeon).", "Our DFT code, HSE06 single point (28 atoms, 18 k-points, spin-polarised): 28 s on 16 vCPUs (Intel Xeon).", "Together these used 18 vCPU-minutes."]}}